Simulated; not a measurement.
{"formula": "TlMnGe2Br8", "space_group": "P-1", "property": "magnetic ground state among collinear orders", "method": {"name": "r²SCAN+U+rVV10 (U = 1.7 eV on Mn)", "program": "dft", "known_error": "On oxides and halides with a U in our tests, it told rightly whether a magnet has a net moment or is an antiferromagnet in 158 of 184, missed measured ordered moments by 0.3 μB on average, and gave an order to 10 of 11 that really have none. Its competing phases and elements may have used any of our builds. Put on one zero, their energies agreed within 0.13 meV per atom in nine of ten, but about one magnetic run in fifty ended in another state."}, "notes": ["The moments are spins alone, and a site's is that within a sphere whose radius is about 0.4 of its atom's shortest bond.", "A label such as Br1 counts that element's sites, in the structure's order.", "The values with spin–orbit coupling rest on a further run, with no atom moved and the spins started along c. All the others leave it out.", "In our tests on five chlorides and bromides, the gap in r²SCAN with a U was up to 1.5 eV too narrow."], "caution": "Some of these results are doubtful; see the notes after them.", "structure": {"cell": {"a": 6.256, "b": 7.317, "c": 8.6, "alpha": 93.88, "beta": 93.68, "gamma": 110.6}, "sites": [["Tl", "1a", 0, 0, 0], ["Mn", "1b", 0, 0, 0.5], ["Ge", "2i", 0.3106, 0.657, 0.6743], ["Br", "2i", 0.0604, 0.7561, 0.3164], ["Br", "2i", 0.2629, 0.3091, 0.3275], ["Br", "2i", 0.3243, 0.6842, 0.9573], ["Br", "2i", 0.3472, 0.0368, 0.676]], "relaxed_in": "r²SCAN+U+rVV10 (U = 1.7 eV on Mn)", "starting_structure": "a calculated one from the Alexandria database"}, "values": {"magnetic_order": "ferromagnetic", "kind_of_order_is_decided_in_this_method": false, "net_moment_μB_per_formula_unit": 4.0, "magnetisation_T": 0.13, "site_moments_μB": {"Mn": 3.99, "Br1": -0.07, "Br4": -0.06}, "with_spin_orbit": {"sizes_of_spin_moments_μB": {"Mn": 4.0}, "net_spin_moment_μB_per_formula_unit": 4.01}, "without_it_on_the_same_k_points": {"sizes_of_spin_moments_μB": {"Mn": 3.99}, "net_spin_moment_μB_per_formula_unit": 4.0}, "list_of_orders": [{"order": "parallel spins", "energy_meV_per_magnetic_atom": 0}, {"order": "spins opposed in none of the Mn–Mn pairs at 6.26 Å, all at 7.32 Å and all at 8.60 Å", "energy_meV_per_magnetic_atom": 0.0}, {"order": "spins opposed in none of the Mn–Mn pairs at 6.26 Å, all at 7.32 Å and none at 8.60 Å", "energy_meV_per_magnetic_atom": 0.2}, {"order": "spins opposed in none of the Mn–Mn pairs at 6.26 Å, none at 7.32 Å and all at 8.60 Å", "energy_meV_per_magnetic_atom": 1.0}, {"order": "spins opposed in all of the Mn–Mn pairs at 6.26 Å, all at 7.32 Å and all at 8.60 Å", "energy_meV_per_magnetic_atom": 3.1}]}, "ground_state": {"method": "r²SCAN+U+rVV10", "program": "dft", "energy_above_hull_meV_per_atom": 124}, "notes_on_the_results": {"notes": ["By their coarse meshes of k-points, the list's energies can be several meV off.", "The magnetic order is undecided, since the lowest states are too close to rank with confidence. One of them has opposed spins and no net moment, and the values are for another.", "This is the lowest state found from 13 collinear starts. The list's distances and energies, per Mn, are from rougher runs with fewer k-points, on the structure relaxed from parallel spins. With the full k-points, and relaxed only where that promised a gain, the best other state lies within 0.1 meV per Mn of it. In the rougher runs, an opposed order at +3.2 meV per Mn has a gap in r²SCAN+U+rVV10 that is 0.08 eV wider than parallel spins'. The list leaves out further states, from +3.2 up.", "The electrons with a U may settle in several states, and this is the lowest that a search found in this cell."]}}